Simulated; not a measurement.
{"formula": "Sn2Se3S", "space_group": "Pmn2_1", "property": "spin–orbit splittings at the band edges", "method": {"name": "r²SCAN with spin–orbit coupling", "program": "dft", "known_error": "In our tests on 11 semiconductors with no atom heavier than tellurium, r²SCAN's split-off energies were typically 5% under the measured ones (in Carrier and Wei, arXiv:cond-mat/0403409), while its gaps are usually too narrow, and its spin splittings have had only one test against measurement (Sakano et al., arXiv:1205.3005)."}, "notes": ["The bands, and so the gap, were made self-consistent with spin–orbit coupling, with no atom moved.", "Coordinates of k are in the reciprocal axes of the conventional cell."], "caution": "The crystal's structure or ground state is in some doubt; see the notes after the results.", "structure": {"cell": {"a": 3.785, "b": 6.55, "c": 12.393}, "sites": [["Sn", "2a", 0, 0.0819, 0], ["Sn", "2a", 0, 0.4143, 0.4991], ["Se", "2a", 0, 0.0816, 0.3717], ["Se", "2a", 0, 0.4158, 0.8719], ["Se", "2a", 0, 0.7491, 0.6283], ["S", "2a", 0, 0.7506, 0.1151]], "relaxed_in": "r²SCAN+rVV10", "starting_structure": "a calculated one from the Open Quantum Materials Database"}, "values": {"r²SCAN_gap_without_the_coupling_eV": 0.89, "r²SCAN_gap_with_the_coupling_eV": 0.84, "valence_top_at": "near k = (0, 0.33, 0)", "conduction_bottom_at": "zone-boundary point k = (0.5, 0.5, 0)", "valence_spin_splitting_meV": 8, "conduction_spin_splitting_meV": 0, "conduction_spin_splitting_coefficient_α_eV_Å": 0.08}, "ground_state": {"method": "r²SCAN+rVV10", "program": "dft", "energy_above_hull_meV_per_atom": 7, "magnetic_order": "none"}, "notes_on_the_results": {"notes": ["Without the coupling, neither edge is a threefold level that lies clear of the other bands, so no split-off energy is given.", "Spins at the valence edge: the band's two branches lie 7.6 meV apart. The edge lies 0.160 Å⁻¹ from the zone-boundary point k = (0, 0.5, 0), where time reversal makes them meet, and 18 meV higher than the band there. That is more than the splitting, so the edge has been moved by something else, and no linear coefficient describes it. Close to that point the band's branches part by 2αk, with α of 0.07 eV Å along [1 0 0], 0.06 along [0 1 0], and next to nothing at right angles to both, which doesn't count as the edge's.", "Spins at the conduction edge: the band's two branches lie within 1 meV of each other. Near the zone-boundary point k = (0.5, 0.5, 0) they part by 2αk, with a linear coefficient α of 0.08 eV Å along [1 0 0], 0.06 along [0 0 1], and next to nothing at right angles to both. The spins keep mostly to one axis, along [0 1 0]. Their component along it makes up 100% of their squared length, with each direction of k weighted by its splitting squared. But the spin–orbit field that splits the branches keeps less to one axis than the spins do, since they follow it more fully along some axes than along others. The field's share, which is the largest α² over the sum of α² along α's three principal axes, is 59%, and counts as the overall share. Rashba's pattern makes up 49% of the spins' squared length, with the same weights.", "The remaining notes are on the crystal's structure and ground state.", "At its size, the gap in r²SCAN+rVV10 is typically 20 to 40% too narrow, by our tests, and can be under half the real one."]}, "run_times": {"this_property": ["r²SCAN single point, 2 runs (12 atoms): 13 s (30 k-points) and 27 s (112 k-points) on 4 vCPUs (AMD EPYC).", "r²SCAN single point with band energies (12 atoms, 72 k-points, bands at 99 k-points): 16 s on 16 vCPUs (AMD EPYC).", "r²SCAN single point with band energies (12 atoms, 72 k-points, bands at 15 k-points): 23 s on 4 vCPUs (AMD EPYC).", "r²SCAN+SOC single point with band energies (12 atoms, 60 k-points, with a search for the band edges over many further k-points): 66 s on 16 vCPUs (AMD EPYC).", "Together these used 26 vCPU-minutes."]}}